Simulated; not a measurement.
{"formula": "Ti3In", "space_group": "Pm-3n", "property": "plasma frequency and Fermi velocity", "method": {"name": "r²SCAN", "program": "The DFT code and BoltzTraP2 26.3.1", "known_error": "In our tests on 28 metals, its plasma frequencies missed the measured ones by 13% in the median and were mostly too high, most of all in the magnets Fe and FeSn, at 1.7 and 2.6 times the measured."}, "notes": ["BoltzTraP2 interpolated the bands from 195 irreducible k-points. The sums over the Fermi surface are at 300 K, without spin–orbit coupling, averaged over magnetic domains. The plasma frequency is Drude's, unscreened. All electrons are taken to have one mean free path λ, which isn't calculated. Correlations that make electrons heavier are left out.", "These are the figures of the magnetic order that is given, and can change much with that order.", "The remaining notes are on the crystal's structure and ground state.", "r²SCAN can give a metal moments that are too large, or that the real one lacks, and can choose the wrong order."], "caution": "The crystal's structure or ground state is in some doubt; see the notes after the results.", "values": {"plasma_frequency_eV": 1.98, "rms_fermi_velocity_1e5_m_per_s": 1.53, "resistivity_times_mean_free_path_1e-16_ohm_m2": 21.4}, "structure": {"cell": {"a": 5.248}, "sites": [["Ti", "6c", 0.25, 0, 0.5], ["In", "2a", 0, 0, 0]], "relaxed_in": "r²SCAN", "starting_structure": "a calculated one from the Alexandria database"}, "ground_state": {"method": "r²SCAN", "program": "dft", "energy_above_hull_meV_per_atom": 18, "magnetic_order": "antiferromagnetic", "kind_of_order_is_decided_in_this_method": false}, "notes_on_the_results": {"notes": ["On their own k-mesh, these sums have 1.17 states per eV and atom at the Fermi level.", "The remaining notes are on the crystal's structure and ground state.", "The crystal lies 18 meV per atom above another structure of this formula, one from the Materials Project in space group I4/mmm.", "The magnetic order is undecided, since the lowest states are too close to rank with confidence.", "In its magnetic order, a distortion shifts atoms by up to 0.01 Å, which is averaged out in the structure that is given."]}, "run_times": {"this_property": ["r²SCAN single point with band energies, 5 runs (16 atoms, 432 k-points, spin-polarised): from 45 s (bands at 36 k-points) to 1.9 min (bands at 320 k-points) on 16 vCPUs (Intel Xeon), summing to 7.4 min.", "BoltzTraP2, band interpolation and Boltzmann transport, 3 runs (16 atoms): from 6 s (34 bands, 36 irreducible k-points) to 7 s (34 bands, 84 irreducible k-points) on 4 vCPUs (AMD EPYC), summing to 19 s.", "Together these used 2.0 vCPU-hours."]}}